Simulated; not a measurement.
{"formula": "V3Cr3Ga2", "space_group": "R32", "property": "surface energy and work function", "of": {"face": "(0 1 -1 2)", "termination": "half a plane of Ga, with VCr at 0.83 Å beneath it as cut"}, "method": {"name": "r²SCAN on a slab", "program": "dft", "known_error": "In our r²SCAN tests on four faces of Fe and Ni, work functions were 0.25 to 1.0 eV too low, and Fe's mean surface energy matched measurement; other magnets' are untested."}, "notes": ["The slab was started in the crystal's magnetic order, and no other was tried at the face.", "The surface stress is rough: in our test on one face of a metal, it went from 0.8 to 1.9 N/m with the mesh and the thickness.", "The moments are sizes, for each element's outermost atoms, however deep those lie. Each is within a sphere whose radius is about 0.4 of its atom's shortest bond, so a change in that bond at the face changes the value by that alone.", "The cut leaves half of one plane on each side, and a face that ends in a whole plane can have very different values.", "The cut breaks 18.3 Cr–Ga (2.65 to 2.71 Å), 18.3 V–Cr (2.41 to 2.95 Å), 18.3 V–Ga (2.66 to 2.74 Å), 6.1 Cr–Cr (2.91 Å) and 6.1 V–V (2.94 Å) bonds per nm², for the two new faces together.", "The slab is bare and stoichiometric. A learned potential (PET-OMat) chose its cut and starting positions, from which r²SCAN relaxed it. A reconstruction may have been missed, and no other thickness was tried.", "The remaining notes are on the crystal's structure and ground state.", "r²SCAN puts the magnetic metals Cr, Fe and Co too low in energy beside many of their compounds, so one that has been made can seem unstable, most of all where that element is among its competing phases.", "r²SCAN can give a metal moments that are too large, or that the real one lacks, and can choose the wrong order.", "r²SCAN's large moments on V made several metals' volumes over 5% too large in our tests."], "structure": {"cell": {"a": 6.796, "c": 8.357}, "sites": [["V", "9d", 0.7463, 0, 0], ["Cr", "9e", 0.2607, 0, 0.5], ["Ga", "6c", 0, 0, 0.2554]], "relaxed_in": "r²SCAN", "starting_structure": "a calculated one from the Open Quantum Materials Database", "slab": {"atoms": 48, "thickness_A": 10.2, "surface_cell": {"a": 6.8, "b": 9.62, "gamma": 90.0}}}, "values": {"surface_energy_J_per_m2": 2.35, "work_function_eV": 4.36, "tensile_surface_stress_averaged_over_directions_N_per_m": 1.3, "outer_atoms_move_out_from_slab_middle_A": {"Ga": -0.1}, "moment_within_spheres_of_topmost_atoms_μB": {"V": 2.15, "Cr": 3.32}, "their_moment_within_spheres_in_the_crystal_μB": {"V": 1.74, "Cr": 2.47}}, "ground_state": {"method": "r²SCAN", "program": "dft", "energy_above_hull_meV_per_atom": 42, "magnetic_order": "ferrimagnetic"}, "notes_on_the_results": {"notes": ["Another cut of this face gives 2.23 J/m², as the mean of its two sides.", "Another cut of this face gives 2.25 J/m², as the mean of its two sides."]}, "run_times": {"this_property": ["The learned potential PET-OMat, first guess at the structure, which DFT may not use (8 atoms): 8 s on 4 vCPUs (Intel Xeon).", "The learned potential PET-OMat, screening and relaxations of candidate slabs, 3 runs (at most 96 atoms): from 53 s (1 face) to 2.6 min (12 faces) on 16 vCPUs, summing to 4.5 min.", "r²SCAN relaxation in a fixed cell, 8 runs (spin-polarised, cell with vacuum): from 79 s (24 atoms, 48 k-points, 6 steps) to 10 min (48 atoms, 24 k-points, 5 steps) on 16 vCPUs, summing to 37 min.", "r²SCAN single point, 14 runs (spin-polarised): from 62 s (16 atoms, 896 k-points) to 11 min (48 atoms, 48 k-points, cell with vacuum) on 16 vCPUs, summing to 53 min.", "Together these used 25 vCPU-hours.", "These runs were for 8 cuts of its faces together."]}}